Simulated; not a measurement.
{"formula": "Au3Zn2Ga2", "space_group": "C2/m", "property": "plasma frequency and Fermi velocity", "method": {"name": "r²SCAN", "program": "The DFT code and BoltzTraP2 26.3.1", "known_error": "In our tests on 28 metals, its plasma frequencies missed the measured ones by 13% in the median and were mostly too high, most of all in the magnets Fe and FeSn, at 1.7 and 2.6 times the measured."}, "notes": ["BoltzTraP2 interpolated the bands from 1363 irreducible k-points. The sums over the Fermi surface are at 300 K, without spin–orbit coupling. The plasma frequency is Drude's, unscreened. All electrons are taken to have one mean free path λ, which isn't calculated. Correlations that make electrons heavier are left out."], "values": {"plasma_frequency_eV": 7.29, "rms_fermi_velocity_1e5_m_per_s": 11.1, "resistivity_times_mean_free_path_1e-16_ohm_m2": 10.7, "lowest_plasma_frequency_eV": 6.6, "highest_plasma_frequency_eV": 7.94, "resistivity_times_mean_free_path_along_best_axis_1e-16_ohm_m2": 9.32, "resistivity_times_mean_free_path_along_worst_axis_1e-16_ohm_m2": 12.7}, "structure": {"cell": {"a": 8.089, "b": 4.119, "c": 8.081, "beta": 116.28}, "sites": [["Au", "2a", 0, 0, 0], ["Au", "4i", 0.2685, 0, 0.729], ["Zn", "4i", 0.3622, 0, 0.1289], ["Ga", "4i", 0.091, 0, 0.3759]], "relaxed_in": "r²SCAN", "starting_structure": "a calculated one from the Alexandria database"}, "ground_state": {"method": "r²SCAN", "program": "dft", "energy_above_hull_meV_per_atom": 59, "magnetic_order": "none"}, "notes_on_the_results": {"notes": ["The plasma frequency is 7.94 eV at 17° from a, 7.26 at 17° from the normal to the ab plane and 6.60 along b, with a root mean square of 7.29. On their own k-mesh, these sums have 0.28 states per eV and atom at the Fermi level.", "The resistivity times λ is 9.32 × 10⁻¹⁶ Ω m² at 18° from a, 10.6 at 18° from the normal to the ab plane and 12.7 along b, with a harmonic mean of 10.7."]}, "run_times": {"this_property": ["r²SCAN single point with band energies, 5 runs (7 atoms, 400 k-points): from 11 s (bands at 457 k-points) to 18 s (bands at 1,363 k-points) on 16 vCPUs (AMD EPYC), summing to 71 s.", "BoltzTraP2, band interpolation and Boltzmann transport, 3 runs (7 atoms, 6 bands): from 15 s (457 irreducible k-points) to 20 s (1,363 irreducible k-points) on 4 vCPUs (AMD EPYC), summing to 51 s.", "Together these used 22 vCPU-minutes."]}}